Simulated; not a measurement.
{"formula": "SiSb", "space_group": "C2/m", "property": "electronic permittivity and Born charges", "method": {"name": "HSE06 perturbation theory, with the ions held, on the structure from r²SCAN+rVV10", "program": "dft", "known_error": "In our tests of HSE06 on 19 crystals without moments, the electronic permittivity was typically 2% from the measured one, and at worst 35% too low."}, "notes": ["The structure's stability wasn't tested in HSE06.", "The values leave out spin–orbit coupling.", "The remaining notes are on the crystal's structure and ground state.", "Without spin–orbit coupling, a narrow gap in r²SCAN+rVV10 of a compound of Sb, Te, Hg or Tl can be too wide as well as too narrow."], "caution": "Some of these results are doubtful; see the notes after them.", "values": {"electronic_permittivity": null, "refractive_index": null, "principal_refractive_indices": null, "birefringence": null, "reflectance_below_the_gap": null, "electronic_polarisability_Å3_per_formula_unit": null, "electronic_permittivity_tensor": null, "born_charges_e": null}, "structure": {"cell": {"a": 16.973, "b": 4.007, "c": 10.246, "beta": 105.28}, "sites": [["Si", "4i", 0.0622, 0, 0.0832], ["Si", "4i", 0.2675, 0, 0.7067], ["Si", "4i", 0.3685, 0, 0.5909], ["Sb", "4i", 0.0334, 0, 0.3224], ["Sb", "4i", 0.3335, 0, 0.3285], ["Sb", "4i", 0.3489, 0, 0.9593]], "relaxed_in": "r²SCAN+rVV10", "starting_structure": "a guess, made by putting other elements into a known structure and scaling its cell"}, "ground_state": {"method": "r²SCAN+rVV10", "program": "dft", "energy_above_hull_meV_per_atom": 105, "magnetic_order": "none"}, "notes_on_the_results": {"notes": ["Those differ slightly, which adds to the error of any difference between the runs, and can by itself fail a check.", "The numbers that follow are only as calculated, and are too unsure to count as results. The response to a field didn't converge with the k-points of our usual mesh, and no finer one was run.", "Electronic permittivity ε∞, with the ions held: 12.14 along b, and from 9.62 to 11.40 in the plane of a and c, with a mean of 11.05. Well below the gap and above the vibrations, the mean gives a refractive index of 3.325, and the birefringence is 0.382. Light that passes straight through the layers has indices of 3.373 and 3.484, which differ by 0.110.", "Born charges in e, as means over directions: Si1 +0.38 (principal values −0.37, +0.54 and +0.97), Si2 +0.32 (principal values −0.22, +0.54 and +0.66), Si3 +0.34 (principal values −0.29, +0.61 and +0.69), Sb1 −0.50 (principal values −0.86, −0.72 and +0.07), Sb2 −0.05 (principal values −0.51, −0.45 and +0.81), Sb3 −0.49 (principal values −0.88, −0.51 and −0.06).", "Where the gap without exact exchange is narrow or closed, as it is here, HSE06's electronic permittivity can be far off."]}, "run_times": {"this_property": ["HSE06 single point (12 atoms, 24 k-points): 31 s on 16 vCPUs (Intel Xeon).", "HSE06 DFPT permittivity and Born charges with their ground state (12 atoms, 24 k-points): 22 min on 32 vCPUs (Intel Xeon).", "r²SCAN DFPT permittivity and Born charges with their ground state (12 atoms, 24 k-points): 27 s on 16 vCPUs (AMD EPYC).", "r²SCAN DFPT permittivity and Born charges with their ground state (12 atoms, 81 k-points, 375-point k-mesh for the density and further k-points of its own for the field's response): 96 s on 16 vCPUs (AMD EPYC).", "Together these used 13 vCPU-hours."]}}